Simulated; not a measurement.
{"material": "amorphous Sn₆₉W₁₆Zn₁₅ oxide", "family": "amorphous oxide semiconductors", "design": {"base": "Sn", "second": "Zn", "second_percent": 15, "third": "W", "third_percent": 16, "fourth": null, "fourth_percent": 0}, "nominal_atomic_percent": {"O": 66.78, "Sn": 22.92, "W": 5.32, "Zn": 4.98}, "method": "One cell of this glass, which learned potentials quenched from the melt and DFT then relaxed. One cell's values scatter about the glass's. Springs kept the hot anions from pairing. So fast a quench leaves more disorder than a real glass has, and the composition may really crystallise or unmix. VASP then calculated the cells in r²SCAN+rVV10 at one k-point, without spin. A cell counts as relaxed if no force is over 0.15 eV/Å. A learned potential proposes how the ions follow a strain or a field, and directions in which it slides are pinned. That can leave one cell's modulus a fifth too high. The moduli are Voigt's averages, an upper bound. Neighbours are counted within 1.32 times the cation's usual distance to its three nearest anions, and their means are over the cations. The mean bond length averages each kind of bond's median. The formation energy is from the elements' crystals and molecules, whose runs had their own cutoff and k-meshes, with no correction. The electrons' responses are plain r²SCAN's. ε∞ is from our DFT code, by perturbation theory on a 3×3×3 mesh, with the cells as VASP had relaxed them. The ions' part of κ is VASP's, with Born charges from a finite field at one k-point. The spectrum is VASP's, of independent electrons on a 3×3×3 mesh, with the empty bands raised by HSE06's shift. Tauc's line is fitted where α is 30,000 to 200,000 per cm, and no gap is given where it ends well below the cells' lowest transitions. The index is at 633 nm, from our DFT code's ε∞, with that spectrum's dispersion.", "check_against_measurements": {"summary": "Against measurements on dense films and bulk glasses of oxides and oxynitrides, this method's mean error, and its root-mean-square error in a change, were: density 1% low and 5% (45 cases); Young's modulus 18% low and 21% (29 cases); index 1% high and 3% (34 cases); dielectric constant κ 3% low and 37% (76 cases); Tauc gap 13% low and 23% (31 cases, and 1 with no value). Over amorphous materials of all sorts, they were 1% high and 2% for 50 bond lengths, and 1% high and 13% for 53 coordination numbers. No formation energy or thermal conductivity was compared. Those cases had ε∞ from VASP's finite field at one k-point, so the index and κ with our DFT code's ε∞ haven't been compared with measurements.", "properties": {"density": {"bar": "met", "least_change_taken_as_resolved": "12%"}, "Young's modulus": {"bar": "missed, with an error in a change of 21% (23% among films), against a bar of 11% and 64% for predicting no change", "least_change_taken_as_resolved": "26%"}, "refractive index": {"bar": "missed, with an error in a change of 4.1% among films, against a bar of 3.5% and 19% for predicting no change", "least_change_taken_as_resolved": "7%"}, "dielectric constant κ": {"bar": "missed, with an error in a change of 37% (45% among films), against a bar of 15% and 90% for predicting no change", "least_change_taken_as_resolved": "57%"}, "mean bond length": {"bar": "missed, with an error in a change of 2.7% among films, against a bar of 2% and 22% for predicting no change", "least_change_taken_as_resolved": "4%"}, "mean coordination number": {"bar": "missed, with an error in a change of 13% (15% among films), against a bar of 10% and 69% for predicting no change", "least_change_taken_as_resolved": "17%"}}}, "atoms_in_the_cell": {"O": 66, "Sn": 23, "W": 5, "Zn": 5}, "density_g_per_cm3": 6.216, "youngs_modulus_gpa": 86.791, "mean_coordination": 5.485, "mean_bond_length_angstrom": 2.014, "formation_energy_ev_per_atom": -1.79, "static_dielectric_constant": 13.22, "refractive_index": 2.04, "tauc_gap_ev": 3.265, "bulk_modulus_gpa": 68.804, "shear_modulus_gpa": 33.646, "electronic_dielectric_constant": 3.983, "hse06_gap_between_levels_at_gamma_ev": 3.136, "failures": [], "structure_from_the_learned_potential": {"cubic_cell_side_angstrom": 11.093, "positions_angstrom": {"O": [[10.539, 2.976, 3.809], [5.048, 5.632, 8.307], [0.95, 8.618, 1.554], [1.24, 3.559, 7.417], [0.274, 3.177, 0.998], [8.437, 1.674, 2.063], [7.303, 9.665, 6.449], [10.741, 5.122, 9.504], [1.912, 2.243, 4.913], [0.508, 5.983, 1.254], [0.673, 9.618, 8.078], [6.032, 3.481, 6.448], [0.715, 1.996, 9.811], [9.368, 7.452, 0.508], [10.154, 9.545, 6.039], [5.298, 6.526, 5.848], [2.517, 5.672, 8.571], [5.89, 11.007, 2.87], [6.465, 2.148, 8.83], [4.296, 8.175, 8.186], [3.881, 1.343, 3.801], [6.239, 9.589, 8.965], [8.211, 10.772, 4.036], [9.066, 8.91, 8.881], [2.171, 0.498, 1.062], [9.687, 5.741, 2.998], [0.693, 1.104, 6.923], [1.77, 4.653, 3.434], [7.68, 9.658, 0.424], [2.742, 10.612, 9.42], [8.608, 0.583, 8.027], [9.028, 7.107, 5.326], [10.622, 4.781, 6.05], [0.623, 7.972, 3.987], [9.476, 1.712, 5.714], [6.076, 2.066, 0.83], [10.782, 11.04, 3.175], [2.978, 7.169, 2.454], [8.522, 3.745, 7.498], [3.284, 7.787, 5.053], [4.737, 10.365, 5.3], [0.098, 10.427, 10.687], [7.434, 6.904, 7.323], [6.609, 8.6, 4.211], [9.979, 6.75, 7.706], [4.841, 4.155, 3.776], [7.681, 6.682, 9.944], [7.883, 0.932, 10.656], [3.194, 2.827, 9.743], [5.445, 7.786, 10.693], [3.2, 9.838, 2.866], [8.481, 3.531, 10.628], [1.516, 7.044, 6.763], [8.972, 8.385, 2.923], [4.993, 10.779, 0.372], [3.572, 4.736, 6.068], [3.52, 1.208, 7.185], [6.794, 6.563, 2.093], [6.689, 0.983, 5.66], [7.266, 5.213, 4.848], [3.056, 5.304, 0.241], [0.622, 7.681, 10.001], [2.788, 8.562, 10.679], [1.855, 10.006, 5.088], [5.755, 4.256, 10.475], [3.44, 2.636, 1.613]], "Sn": [[7.137, 0.334, 1.379], [0.03, 4.424, 2.551], [9.753, 6.921, 9.735], [2.026, 1.881, 8.256], [0.179, 2.839, 5.789], [8.767, 8.378, 6.904], [7.531, 2.081, 7.039], [3.93, 4.731, 9.693], [7.943, 10.457, 9.5], [3.078, 3.214, 3.519], [3.515, 6.697, 6.983], [8.664, 5.372, 6.398], [7.279, 7.682, 0.596], [4.456, 9.528, 9.978], [3.024, 0.46, 5.431], [4.021, 0.394, 2.005], [2.12, 6.978, 0.616], [7.747, 6.939, 3.765], [6.101, 7.294, 8.752], [10.532, 7.429, 2.193], [1.972, 2.344, 0.291], [9.389, 1.301, 3.685], [0.648, 5.475, 7.735]], "W": [[6.855, 2.825, 10.466], [2.417, 8.399, 3.658], [5.284, 4.74, 5.445], [6.503, 10.311, 4.908], [1.231, 9.487, 9.736]], "Zn": [[10.383, 3.377, 10.32], [10.165, 0.154, 7.005], [9.882, 9.589, 4.117], [0.904, 8.784, 6.246], [0.636, 10.565, 1.611]]}}, "structure_relaxed_by_dft": {"cubic_cell_side_angstrom": 11.037, "positions_angstrom": {"O": [[10.513, 3.044, 3.888], [5.084, 5.552, 8.273], [0.975, 8.626, 1.562], [1.325, 3.511, 7.431], [0.234, 3.185, 1.037], [8.347, 1.943, 2.183], [7.327, 9.653, 6.315], [10.676, 5.074, 9.482], [1.902, 2.217, 4.861], [0.502, 5.976, 1.267], [0.578, 9.498, 7.985], [5.97, 3.368, 6.469], [0.699, 2.017, 9.775], [9.295, 7.442, 0.53], [10.08, 9.508, 5.957], [5.293, 6.49, 5.82], [2.548, 5.707, 8.531], [5.806, 10.869, 2.822], [6.455, 2.011, 8.884], [4.29, 8.152, 8.081], [3.899, 1.353, 3.734], [6.239, 9.555, 8.9], [8.115, 10.765, 3.715], [8.994, 8.855, 8.879], [2.152, 0.576, 1.009], [9.607, 5.733, 2.999], [0.71, 1.059, 6.921], [1.804, 4.673, 3.426], [7.582, 9.601, 0.51], [2.616, 10.643, 9.281], [8.562, 0.55, 8.041], [9.002, 7.046, 5.329], [10.584, 4.726, 6.101], [0.629, 7.928, 3.946], [9.439, 1.686, 5.741], [6.014, 1.884, 0.917], [10.712, 0.043, 3.129], [3.015, 7.179, 2.317], [8.454, 3.692, 7.506], [3.282, 7.757, 4.929], [4.709, 10.28, 5.27], [11.028, 10.378, 10.596], [7.409, 6.872, 7.307], [6.568, 8.525, 4.157], [9.95, 6.725, 7.694], [4.885, 4.105, 3.775], [7.618, 6.597, 9.93], [8.019, 0.923, 10.77], [3.222, 2.77, 9.686], [5.375, 7.74, 10.623], [3.166, 9.871, 2.791], [8.39, 3.512, 10.615], [1.501, 6.974, 6.674], [8.912, 8.352, 2.932], [4.857, 10.713, 0.243], [3.558, 4.719, 6.021], [3.544, 1.181, 7.095], [6.748, 6.477, 2.113], [6.734, 0.979, 5.53], [7.243, 5.135, 4.892], [2.941, 5.216, 0.186], [0.591, 7.633, 9.974], [2.738, 8.547, 10.503], [1.826, 9.959, 5.007], [5.675, 4.137, 10.514], [3.435, 2.704, 1.588]], "Sn": [[7.306, 0.335, 1.605], [0.041, 4.444, 2.58], [9.671, 6.864, 9.713], [2.065, 1.755, 8.262], [0.228, 2.806, 5.837], [8.724, 8.355, 6.884], [7.484, 2.01, 7.04], [3.922, 4.676, 9.622], [7.91, 10.414, 9.567], [3.094, 3.219, 3.508], [3.501, 6.695, 6.858], [8.649, 5.339, 6.445], [7.188, 7.623, 0.625], [4.402, 9.5, 9.817], [3.012, 0.453, 5.344], [4.043, 0.468, 1.883], [2.086, 6.951, 0.524], [7.737, 6.855, 3.768], [6.067, 7.237, 8.717], [10.48, 7.429, 2.189], [1.947, 2.438, 0.291], [9.356, 1.403, 3.721], [0.687, 5.43, 7.737]], "W": [[6.797, 2.724, 10.517], [2.416, 8.396, 3.532], [5.302, 4.673, 5.451], [6.442, 10.252, 4.793], [1.151, 9.458, 9.643]], "Zn": [[10.277, 3.316, 10.273], [10.126, 0.109, 7.025], [9.814, 9.615, 4.054], [0.855, 8.68, 6.097], [0.642, 10.579, 1.573]]}}, "run_times": ["r²SCAN response to a field in our DFT code, 4 runs (99 to 103 atoms): 30 to 37 s each on one H100."]}